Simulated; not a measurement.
{"formula": "PbGa2Cl2F6", "space_group": "P-3m1", "property": "refractive index and optical absorption", "method": {"name": "r²SCAN with spin–orbit coupling, by independent particles, with the shift that would give HSE06's gap without the coupling, and without excitons, local fields or phonons", "program": "dft", "known_error": "In our tests it missed 15 measured gaps of compounds of Tl, Pb or Bi by 0.4 eV on average, mostly too low, and eight refractive indices were 4% too high."}, "notes": ["Each transition is smeared by 0.1 eV, which limits how well an onset is placed.", "Local fields would lower the index and the absorption most for light polarised perpendicular to its layers. In our tests on four layered semiconductors, that index less the one within the layers was 0.2 to 0.6 too high, so a large birefringence may be half the real one, and a small one many times too small or of the wrong sign.", "In our tests on five halides of Tl or Pb, HSE06's gap with the coupling was 0.4 to 1.0 eV narrower than the measured one.", "The remaining notes are on the crystal's structure and ground state.", "Without spin–orbit coupling, the gap in r²SCAN+rVV10 of a halide of Tl or Pb is typically about 10% too narrow.", "With spin–orbit coupling a gap in r²SCAN+rVV10 is usually too narrow, so it needn't be nearer the real one than the gap without."], "structure": {"cell": {"a": 6.495, "c": 6.071}, "sites": [["Pb", "1a", 0, 0, 0], ["Ga", "2d", "1/3", "2/3", 0.3184], ["Cl", "2d", "1/3", "2/3", 0.6688], ["F", "6i", 0.1869, 0.8131, 0.2032]], "relaxed_in": "r²SCAN+rVV10", "starting_structure": "a calculated one from the Alexandria database"}, "values": {"refractive_index_at_long_wavelengths": 1.57, "electronic_permittivity": 2.45, "refractive_index_at_589_nm": 1.58, "refractive_index_at_589_nm_by_polarisation": {"across c": 1.56, "along c": 1.63}, "birefringence_at_long_wavelengths": 0.058, "birefringence_at_589_nm": 0.061, "abbe_number": 43, "onset_of_direct_absorption_at_1_per_μm_eV": 5.86, "onset_above_band_gap_eV": 0.06, "onset_of_direct_absorption_at_10_per_μm_eV": 6.14, "direct_absorption_at_589_nm_per_μm": 0, "efficiency_of_an_ideal_solar_cell_0.5_μm_thick_by_direct_absorption_percent": 0.0}, "ground_state": {"method": "r²SCAN+rVV10", "program": "dft", "energy_above_hull_meV_per_atom": 147, "magnetic_order": "none"}, "notes_on_the_results": {"notes": ["Every transition is moved up by 0.94 eV, which without the coupling would make the least direct gap 6.20 eV, as in HSE06. The coupling narrows r²SCAN's least direct gap by 0.40 eV, to 4.86 eV, which the shift makes 5.80 eV. It narrows r²SCAN's band gap by 0.40 eV, and the same change turns the 6.20 eV in HSE06 into 5.80 eV.", "Some polarisation reaches 1 per μm at 5.83 eV, and at 6.03 eV all of them do, a spread of 0.20 eV. By axis, it is first reached at 5.83 eV across c and 6.03 eV along c.", "Up to 13 eV, the mean ε₂, smoothed by 0.1 eV, has 6 peaks, of which the lowest in energy and the most prominent are 1.4 at 6.3 eV, 2.3 at 7.0 eV, 2.3 at 8.1 eV and 2.9 at 10.8 eV.", "Without the coupling, by the same functional and shift, absorption would reach 1 per μm at 6.22 eV, which is 0.02 eV above its band gap of 6.20 eV; the spread between polarisations would be 0.25 eV; the index at 589 nm would be 1.58; the Abbe number would be 46.2; a film's efficiency would be 0.0%."]}, "run_times": {"this_property": ["r²SCAN single point, 2 runs (11 atoms): 9 s (48 k-points) and 12 s (180 k-points) on 4 vCPUs (Intel Xeon).", "r²SCAN single point with band energies, 2 runs (11 atoms, 48 k-points): 9 s (bands at 11 k-points) and 17 s (bands at 59 k-points) on 4 vCPUs (Intel Xeon).", "HSE06 single point with band energies (11 atoms, 3×3×3 k-mesh, bands at 4 k-points): 20 s on 16 vCPUs (Intel Xeon).", "r²SCAN+SOC single point with band energies (11 atoms, 48 k-points, with a search for the band edges over many further k-points): 9 s on 16 vCPUs (Intel Xeon).", "r²SCAN+SOC single point with independent-particle optics (11 atoms, 5×5×5 k-mesh, 20×20×20 k-mesh for the optics, 182 bands): 15 min on 16 vCPUs (Intel Xeon).", "r²SCAN single point with independent-particle optics (11 atoms, 5×5×5 k-mesh, 20×20×20 k-mesh for the optics, 91 bands): 2.0 min on 16 vCPUs (Intel Xeon).", "r²SCAN single point with independent-particle optics (11 atoms, 5×5×5 k-mesh, 91 bands, k·p interpolation between the k-points): 41 s on 4 vCPUs (Intel Xeon).", "Together these used 4.7 vCPU-hours."]}}